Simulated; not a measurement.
{"formula": "MgZn3Al12", "space_group": "P4/mmm", "property": "electric field gradients and quadrupole couplings", "method": {"name": "r²SCAN", "program": "dft", "known_error": "In our tests on 74 crystals, 83 quadrupole couplings of various elements lay typically 10% from the measured ones, and within 25% four times in five, though small ones can be far off."}, "notes": ["The gradients are for atoms at rest. Vzz is the tensor's principal value of largest size. A coupling is the size of eQVzz/h, for the isotope's tabulated quadrupole moment Q (Stone, IAEA, INDC(NDS)-0833, 2021). A site's number counts its element's sites in the structure's order."], "caution": "Some of these results are doubtful; see the notes after them.", "structure": {"cell": {"a": 4.004, "c": 16.051}, "sites": [["Mg", "1a", 0, 0, 0], ["Zn", "1b", 0, 0, 0.5], ["Zn", "2g", 0, 0, 0.2532], ["Al", "1c", 0.5, 0.5, 0], ["Al", "1d", 0.5, 0.5, 0.5], ["Al", "2h", 0.5, 0.5, 0.2534], ["Al", "4i", 0, 0.5, 0.1299], ["Al", "4i", 0, 0.5, 0.3768]], "relaxed_in": "r²SCAN", "starting_structure": "a calculated one from the Alexandria database"}, "values": {"sites": {"Mg": {"Vzz_1e21_V_per_m2": null}, "Zn1": {"Vzz_1e21_V_per_m2": 0.06, "asymmetry": 0.0, "isotope": "67Zn", "quadrupole_coupling_size_MHz": 0.188, "highest_NQR_line_MHz": 0.057}, "Zn2": {"Vzz_1e21_V_per_m2": 0.32, "asymmetry": 0.0, "isotope": "67Zn", "quadrupole_coupling_size_MHz": 0.938, "highest_NQR_line_MHz": 0.281}, "Al1": {"Vzz_1e21_V_per_m2": 0.63, "asymmetry": 0.0, "Vzz_axis": "along c", "isotope": "27Al", "quadrupole_coupling_size_MHz": 2.23, "highest_NQR_line_MHz": 0.67}, "Al2": {"Vzz_1e21_V_per_m2": -0.74, "asymmetry": 0.0, "Vzz_axis": "along c", "isotope": "27Al", "quadrupole_coupling_size_MHz": 2.63, "highest_NQR_line_MHz": 0.789}, "Al3": {"Vzz_1e21_V_per_m2": -0.73, "asymmetry": 0.0, "Vzz_axis": "along c", "isotope": "27Al", "quadrupole_coupling_size_MHz": 2.59, "highest_NQR_line_MHz": 0.777}, "Al4": {"Vzz_1e21_V_per_m2": -0.26, "asymmetry": 0.18, "Vzz_axis": "at right angles to c", "isotope": "27Al", "quadrupole_coupling_size_MHz": 0.914, "highest_NQR_line_MHz": 0.272}, "Al5": {"Vzz_1e21_V_per_m2": -0.62, "asymmetry": 0.14, "Vzz_axis": "at right angles to c", "isotope": "27Al", "quadrupole_coupling_size_MHz": 2.19, "highest_NQR_line_MHz": 0.653}}}, "ground_state": {"method": "r²SCAN", "program": "dft", "energy_above_hull_meV_per_atom": 71, "magnetic_order": "none"}, "notes_on_the_results": {"notes": ["In 10²¹ V/m², Vzz comes out as −0.15 (asymmetry 0.00) at Mg. That isn't given as a value, since it changes much with the k-points.", "At Al3, a coarser mesh of k-points changes the gradient by 6%.", "At Al4, a coarser mesh of k-points changes the gradient by 10%.", "By Löwdin's projections, Al1's p orbital along the axis of Vzz holds 0.67 electrons, and the two across it 0.84 each on average; Al2's p orbital along the axis of Vzz holds 0.70 electrons, and the two across it 0.80 each on average; Al3's p orbital along the axis of Vzz holds 0.70 electrons, and the two across it 0.81 each on average. These counts move charge from anions to cations, so they compare only between sites with like neighbours, and to about 0.03 electron. In our tests an imbalance of under 0.2 electron followed the gradient poorly.", "At Zn1 and Zn2, a coarser mesh of k-points may change the gradient by up to a quarter, or by 0.04 × 10²¹ V/m² where it is small."]}, "run_times": {"this_property": ["r²SCAN single point with electric field gradients (16 atoms, 726 k-points): 6 s on 16 vCPUs (AMD EPYC).", "r²SCAN single point with electric field gradients (16 atoms, 324 k-points): 16 s on 4 vCPUs (Intel Xeon).", "r²SCAN single point (16 atoms, 864 k-points): 6 s on 16 vCPUs (AMD EPYC).", "Together these used 4.3 vCPU-minutes."]}}